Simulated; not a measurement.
{"formula": "Li2CuCdF6", "space_group": "C2/c", "property": "orbital make-up of the electronic states", "method": {"name": "r²SCAN+U (U = 3 eV on Cu), with Löwdin's projections of the states", "program": "our DFT code", "known_error": "In our tests on eleven compounds of Cr to Ni, VASP's U, which acts on other orbitals than our DFT code's, gave the d states 1 to 9 points more of the valence edge, in one made the lowest empty state another band's, and moved the d states' centre up by up to 0.4 eV and the anion's p down by up to 0.6 in the five where those were compared, while another choice of orbitals often changes a share by 10 to 60% of itself."}, "notes": ["Our DFT code projects the states on free atoms' orbitals, made orthogonal by Löwdin's method, and our own script averages over energy, so counts and shares are approximate.", "A shell's centre is the mean energy of the middle 80% of its filled states, over all its element's atoms, and its marks are the means around their 10% and 90% points. Its count includes its share of the bonds, so a formally empty shell has one too.", "What a shell has below the lowest energy that is counted, as in the 2s bands of N, O and F, is left out, so its count can be short.", "In our tests against measurement (in arXiv:1505.05245 and arXiv:2007.11150), r²SCAN put the d states of Zn and Cd 1.6 to 3.2 eV too high.", "Energies are from the valence-band top, and states are counted down to −12 eV, or −17 for Cd 4d. A shell may have gaps between its marks, so its centre is a mean and needn't be a level. Weight in a distant band can pull a mark far out, and the centre too.", "The U lowers the filled states of the shell that it acts on and raises the empty ones, so these figures depend on its size.", "The shares of the highest filled and the lowest empty state are means over any states that are degenerate with them. Those within 0.3 eV can differ, since a flatter band nearby can outweigh that state.", "The rest of the states lies in shells that aren't named, such as most elements' outer s, or in no orbital, as between the atoms. Most metals' empty p shells aren't projected on, so their neighbours' counts and shares take in part of that weight.", "The remaining notes are on the crystal's structure and ground state.", "In our tests on five chlorides and bromides, the gap in r²SCAN with a U was up to 1.5 eV too narrow. We have tested no fluoride, whose gap may be several eV too narrow.", "r²SCAN+U can choose the wrong magnetic order, or give one to a crystal that really has none."], "caution": "The crystal's structure or ground state is in some doubt; see the notes after the results.", "structure": {"cell": {"a": 9.588, "b": 9.285, "c": 5.484, "beta": 100.24}, "sites": [["Li", "8f", 0.1881, 0.079, 0.3023], ["Cu", "4e", 0, 0.7962, 0.25], ["Cd", "4e", 0, 0.3961, 0.25], ["F", "8f", 0.103, 0.2194, 0.0765], ["F", "8f", 0.1141, 0.4078, 0.639], ["F", "8f", 0.1491, 0.0899, 0.6236]], "relaxed_in": "r²SCAN+U (U = 3 eV on Cu)", "starting_structure": "a calculated one from the Alexandria database"}, "values": {"filled_shells": {"Cu 3d": {"electrons_per_atom": 9.1, "centre_eV": -2.71, "lower_mark_eV": -4.8, "upper_mark_eV": -0.6}, "Cd 4d": {"electrons_per_atom": 10.0, "centre_eV": -5.81, "lower_mark_eV": -6.4, "upper_mark_eV": -3.1}, "F 2p": {"electrons_per_atom": 5.8, "centre_eV": -2.59, "lower_mark_eV": -4.6, "upper_mark_eV": -1.2}}, "shares_within_0.3_eV_of_the_valence_band_top_percent": {"Cu 3d": 53, "F 2p": 45, "the rest": 2}, "shares_within_0.3_eV_of_the_conduction_band_bottom_percent": {"Cu 3d": 79, "F 2p": 17, "the rest": 4}, "shares_of_the_highest_filled_state_percent": {"Cu 3d": 51, "F 2p": 48, "the rest": 1}, "shares_of_the_lowest_empty_state_percent": {"Cu 3d": 79, "F 2p": 15, "the rest": 6}, "other_spins_edge_below_the_valence_band_top_eV": 0.51, "other_spins_edge_above_the_conduction_band_bottom_eV": 1.19, "top_and_bottom_have_opposite_spins": false}, "ground_state": {"method": "r²SCAN+U", "program": "our DFT code", "energy_above_hull_meV_per_atom": 66, "magnetic_order": "ferromagnetic", "kind_of_order_is_decided_in_this_method": false}, "notes_on_the_results": {"notes": ["The remaining notes are on the crystal's structure and ground state.", "The magnetic order is undecided, since the lowest states are too close to rank with confidence.", "The gap depends on the order: in r²SCAN+U and on the same k-points, another state, with opposed spins and no net moment, has a gap that is 0.08 eV wider.", "The electrons with a U may settle in several states, and this is the lowest that a search found in this cell."]}, "run_times": {"this_property": ["Our DFT code, r²SCAN+U single point with density of states (20 atoms, 80 k-points, 891-point k-mesh for the density of states, spin-polarised): 77 s on 16 vCPUs (Intel Xeon)."]}}